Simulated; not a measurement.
{"material": "amorphous Si₄₆H₃₅N₁₉ at 1.956 g/cm³", "nominal_atomic_percent": {"H": 35.0, "N": 19.0, "Si": 46.0}, "how_its_cells_were_made": "Learned potentials (NEPs) cooled 6 melts of about 132 atoms (starting temperature 2900 to 3200 K) at 6.5 to 100 K/ps, at the stated density. Of several coolings of each, the amorphous one of lowest energy was annealed by the learned potential PET-MAD. The amorphous ones were 2 from NEP89 and 4 from the NEP fitted to PBEsol. VASP, in r²SCAN+rVV10 without spin, then relaxed each glass's atoms at 0 K. Springs hindered gas molecules from forming while it was hot. The density is an input. So fast a quench leaves far more dangling bonds than a real film has, and the composition may really crystallise or unmix.", "cells": 6, "density": {"method": "It's an input.", "g_per_cm3": 1.96}, "pressure": {"method": "The static pressure at that density, in r²SCAN+rVV10 by our DFT code.", "known_error": "It was within 1.5 GPa of VASP's in 19 films. It depends on the quench, and isn't a prediction of a deposited film's stress.", "gpa": 0.4}, "thermal_conductivity": {"method": "Calculated by the harmonic theory of Allen and Feldman, in r²SCAN+rVV10 without spin, by our plane-wave PAW DFT code. That relaxed each cell's atoms again at its volume, to 0.003 eV/Å, and found its force constants by perturbation theory, at 500 eV and the k-point (¼, ¼, ¼). They were interpolated to 4×4×4 wavevectors, with the long-ranged forces of the Born charges. Those forces are left out in cell 4, where the filled and empty levels at that k-point, which may be a defect's, lie within 0.5 eV, and the levels there are smeared by 0.05 eV. A mode's diffusivity sums its couplings to the others by the heat flux, and we gave that sum's delta function a Gaussian's standard deviation of 1.3 to 1.4 meV, which is four spacings of the lower half of the modes. The modes have Bose–Einstein statistics, and the structure is frozen at every temperature. Anharmonicity, the long free paths of sound waves, any electrons' heat and a film's interfaces are left out.", "known_error": "It failed its check, and can read far too low. For 17 films of silicon nitride, silicon and carbon at room temperature, it gave a median 0.7 of the measured value, and 0.4 to 1.0 for eight in ten. It told them apart no better than one constant does. Hydrogenated silicon came out at a third of the measured value, and a bulk diamond-like carbon at under a tenth. Three carbon films read 0.8 to 1.5 at room temperature, and 0.4 to 0.9 at 100 K.", "numerical_tests": "In tests on ten networks' cells, more k-points moved the value at 300 K by 1% or less, and the Born charges' forces by up to 3%. Twice the atoms raised silicon's by 11%. VASP's force constants, with our own sum, agreed within about 1% in one cell.", "at_300_k_w_per_m_k": 0.509, "its_standard_error_over_the_cells": 0.02, "by_cell_at_300_k_w_per_m_k": {"1": 0.536, "2": 0.454, "3": 0.544, "4": 0.481, "5": 0.49, "6": 0.55}, "thermal_diffusivity_at_300_k_mm2_per_s": 0.302, "by_temperature_w_per_m_k": {"100 K": 0.278, "150 K": 0.371, "200 K": 0.434, "250 K": 0.477, "300 K": 0.509, "400 K": 0.551, "500 K": 0.576, "600 K": 0.591}}, "minimum_thermal_conductivity": {"method": "Cahill and Pohl's formula, for comparison, with the speeds of sound from Voigt's averages of VASP's r²SCAN+rVV10 elastic constants. For those a learned potential proposed how the ions follow a strain.", "known_error": "For 17 films, the value at 300 K was a median 0.75 of the measured one, and 0.55 to 1.5 for eight in ten. It told them apart no better than one constant does.", "longitudinal_and_transverse_speeds_km_per_s": [6.26, 3.65], "at_300_k_w_per_m_k": 1.1, "at_high_temperature_w_per_m_k": 1.3}, "thermodynamics": {"method": "Our harmonic sums over the same r²SCAN+rVV10 modes of our DFT code, at constant volume.", "known_error": "They weren't checked against measurements. They leave out anharmonicity, expansion, the glass transition and the configurational entropy.", "heat_capacity_j_per_g_k": {"100 K": 0.288, "150 K": 0.464, "200 K": 0.619, "250 K": 0.752, "300 K": 0.863, "400 K": 1.03, "500 K": 1.14, "600 K": 1.22}, "vibrational_entropy_at_300_k_j_per_k_and_mole_of_atoms": 12.4, "zero_point_energy_mev_per_atom": 133.0}, "vibrations": {"method": "Our sums over the same harmonic r²SCAN+rVV10 modes and Allen–Feldman diffusivities of our DFT code, with the cells pooled. A participation ratio is 1 where all atoms share a mode's energy equally.", "known_error": "They weren't checked against measurements. In four cells of various glasses, VASP's wavenumbers agreed within about 5 cm⁻¹ (root mean square). So small a cell describes the lowest band poorly, and overstates a localised mode's participation ratio.", "columns": ["per cent of the modes", "their mean diffusivity in mm²/s", "per cent of the conductivity at 300 K", "their mean participation ratio at Γ", "per cent of the infrared intensity at Γ, by the Born charges of cells 1, 2, 3, 5 and 6"], "by_wavenumber_per_cm": {"0 to 200": [16.0, 0.562, 52.6, 0.3, 0.5], "200 to 400": [20.2, 0.311, 32.0, 0.32, 2.1], "400 to 600": [18.6, 0.133, 9.8, 0.22, 6.6], "600 to 800": [14.2, 0.078, 2.8, 0.11, 24.8], "800 to 1000": [16.1, 0.103, 2.6, 0.14, 45.5], "1000 to 1200": [3.1, 0.063, 0.2, 0.08, 6.4], "1400 to 1600": [0.2, 0.02, 0.0, 0.02, 1.2], "2000 to 2200": [5.3, 0.004, 0.0, 0.01, 6.7], "2200 to 2400": [5.6, 0.004, 0.0, 0.01, 5.7], "3400 to 3600": [0.5, 0.0, 0.0, 0.01, 0.1], "3600 to 3800": [0.1, 0.0, 0.0, 0.02, 0.0]}}, "dielectric_response": {"method": "Perturbation theory in r²SCAN+rVV10 by our DFT code, on a shifted 2×2×2 mesh, with the ions' part from the harmonic modes at Γ. One soft mode can dominate that part in a cell, so these are medians over cells 1, 2, 3, 5 and 6.", "known_error": "These weren't checked against measurements, and defect levels in a quenched cell's gap can inflate them. In 16 cells the electronic constant was a median 7% above that of a method in VASP, and the static one 11%.", "electronic_dielectric_constant": 6.25, "static_dielectric_constant": 8.28, "mean_born_charges_e": {"H": -0.5, "N": -2.73, "Si": 1.51}}, "run_times": ["r²SCAN+rVV10 relaxation, perturbation theory with a field and Allen–Feldman sums in our DFT code, 5 runs (130 to 133 atoms): 1,700 to 2,212 s each on 16 vCPUs (AMD EPYC).", "r²SCAN+rVV10 relaxation, perturbation theory and Allen–Feldman sums in our DFT code (130 atoms): 1,585 s on 16 vCPUs (AMD EPYC)."]}